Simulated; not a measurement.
{"formula": "Co3NiRh4", "space_group": "I4/mmm", "property": "plasma frequency and Fermi velocity", "method": {"name": "r²SCAN", "program": "The DFT code and BoltzTraP2 26.3.1", "known_error": "In our tests on 28 metals, its plasma frequencies missed the measured ones by 13% in the median and were mostly too high, most of all in the magnets Fe and FeSn, at 1.7 and 2.6 times the measured."}, "notes": ["BoltzTraP2 interpolated the bands from 1183 irreducible k-points. The sums over the Fermi surface are at 300 K, without spin–orbit coupling. The plasma frequency is Drude's, unscreened. All electrons are taken to have one mean free path λ, which isn't calculated. Correlations that make electrons heavier are left out.", "These are the figures of the magnetic order that is given, and can change much with that order.", "The remaining notes are on the crystal's structure and ground state.", "r²SCAN puts the magnetic metals Cr, Fe and Co too low in energy beside many of their compounds, so one that has been made can seem unstable, most of all where that element is among its competing phases.", "r²SCAN can give a metal moments that are too large, or that the real one lacks, and can choose the wrong order."], "caution": "The crystal's structure or ground state is in some doubt; see the notes after the results.", "structure": {"cell": {"a": 3.8, "c": 14.034}, "sites": [["Co", "2a", 0, 0, 0], ["Co", "4e", 0, 0, 0.2503], ["Ni", "2b", 0, 0, 0.5], ["Rh", "8g", 0, 0.5, 0.1244]], "relaxed_in": "r²SCAN", "starting_structure": "a calculated one from the Alexandria database"}, "values": {"plasma_frequency_eV": 6.65, "rms_fermi_velocity_1e5_m_per_s": 5.04, "resistivity_times_mean_free_path_1e-16_ohm_m2": 6.69, "lowest_plasma_frequency_eV": 6.28, "highest_plasma_frequency_eV": 6.84, "resistivity_times_mean_free_path_along_best_axis_1e-16_ohm_m2": 6.12, "resistivity_times_mean_free_path_along_worst_axis_1e-16_ohm_m2": 8.22, "spin_polarisation_of_current_percent": 21}, "ground_state": {"method": "r²SCAN", "program": "dft", "energy_above_hull_meV_per_atom": 36, "magnetic_order": "ferromagnetic"}, "notes_on_the_results": {"notes": ["The plasma frequency is 6.84 eV in the ab plane and 6.28 along c, with a root mean square of 6.65.", "The resistivity times λ is 6.12 × 10⁻¹⁶ Ω m² in the ab plane and 8.22 along c, with a harmonic mean of 6.69.", "The mean plasma frequency is 5.18 eV for the majority spin and 4.18 eV for the minority spin, which add in squares. In these sums the two spins have 0.19 and 0.65 states per eV and atom, with root-mean-square velocities of 8.28 and 3.59 × 10⁵ m/s. With one relaxation time, the current's spin polarisation is 21%, in favour of the majority spin.", "The remaining notes are on the crystal's structure and ground state.", "The ground state leaves out spin–orbit coupling, which is strong on Rh, and can change or remove the moments, and with them the order and any gap."]}, "run_times": {"this_property": ["r²SCAN single point with band energies, 10 runs (8 atoms, 972 k-points, spin-polarised): from 11 s (bands at 180 k-points) to 59 s (bands at 320 k-points) on 16 vCPUs, summing to 4.2 min.", "BoltzTraP2, band interpolation and Boltzmann transport, 4 runs (8 atoms): from 34 s (22 bands, 87 irreducible k-points) to 56 s (23 bands, 1,183 irreducible k-points) on 4 vCPUs (AMD EPYC), summing to 3.1 min.", "Together these used 80 vCPU-minutes."]}}